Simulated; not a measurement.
{"formula": "Ag2ZnGeTe4", "space_group": "I-4", "property": "refractive index and optical absorption", "method": {"name": "r²SCAN+rVV10 by independent particles, moved to HSE06's gap, without excitons, local fields, phonons or spin–orbit coupling", "program": "dft", "known_error": "In our tests on 54 crystals with direct gaps over 1.2 eV, it missed the refractive index measured below the gap by 3% on average, while Abbe numbers were about a quarter too high, and absorption near the edge was often only half the measured."}, "notes": ["The onsets share the error of HSE06's gap. In our tests on 80 compounds of Cu or Ag, HSE06 missed the measured gap by 0.35 eV on average, and was usually too narrow.", "The remaining notes are on the crystal's structure and ground state.", "The ground state's two gaps alone don't show whether spin–orbit coupling has inverted the bands.", "r²SCAN+rVV10 puts Cu's and Ag's filled d levels too high, so such a compound's gap is typically 0.6 to 1.1 eV too narrow, and can close.", "With spin–orbit coupling a gap in r²SCAN+rVV10 is usually too narrow, unless the bands are inverted, so it needn't be nearer the real one than the gap without."], "caution": "Some of these results are doubtful; see the notes after them.", "values": {"refractive_index_at_long_wavelengths": 3.25, "electronic_permittivity": 10.5, "refractive_index_at_589_nm": 2.85, "refractive_index_at_589_nm_by_polarisation": {"across c": 2.93, "along c": 2.67}, "birefringence_at_long_wavelengths": 0.033, "birefringence_at_589_nm": 0.268, "abbe_number": null, "onset_of_direct_absorption_at_1_per_μm_eV": 1.03, "onset_above_band_gap_eV": 0.14, "onset_of_direct_absorption_at_10_per_μm_eV": 1.68, "direct_absorption_at_589_nm_per_μm": 35, "efficiency_of_an_ideal_solar_cell_0.5_μm_thick_by_direct_absorption_percent": 26.9}, "structure": {"cell": {"a": 6.32, "c": 12.007}, "sites": [["Ag", "2a", 0, 0, 0], ["Ag", "2c", 0, 0.5, 0.25], ["Zn", "2b", 0, 0, 0.5], ["Ge", "2d", 0, 0.5, 0.75], ["Te", "8g", 0.2305, 0.2535, 0.6242]], "relaxed_in": "r²SCAN+rVV10", "starting_structure": "a calculated one, made by putting other elements into a structure from the Materials Project or the Crystallography Open Database and relaxing it with the learned potential PET-OMat"}, "ground_state": {"method": "r²SCAN+rVV10", "program": "dft", "energy_above_hull_meV_per_atom": 0, "magnetic_order": "none"}, "notes_on_the_results": {"notes": ["Every transition is moved up by 0.47 eV, which makes the least direct gap 0.90 eV, as in HSE06. That is also its band gap.", "The transition across r²SCAN+rVV10's least direct gap, at Γ, is allowed: its Kane energy 2|p|²/m is 2.6 eV, as a mean over polarisations (0.00 across c and 7.9 along c).", "Some polarisation reaches 1 per μm at 0.92 eV, and at 1.08 eV all of them do, a spread of 0.16 eV. By axis, it is first reached at 1.08 eV across c and 0.92 eV along c.", "Up to 8 eV, the mean ε₂, smoothed, has peaks of 12 at 1.9 eV, 10 at 3.6 eV and 11 at 4.6 eV.", "Light of 589 nm lies above the direct gap, so the index there is the real part of a complex one, which we haven't tested and which can change fast with the wavelength. The mean index doesn't rise from 656 nm to 486, where it is 4.10 and 2.81, so it has no Abbe number.", "Sunlight (AM1.5G) offers 52.1 mA/cm² above the band gap of 0.90 eV, of which a film 500 nm thick on a mirror, with no reflection at its front, absorbs 47.9. With only the radiative loss of a perfect absorber with that gap, a film's efficiency would be 26.9%. That is as uncertain as the absorption near the edge.", "The shift exceeds the gap that it corrects, so the strength of the absorption near the edge is uncertain. If p, d or f levels of Te form a band edge, spin–orbit coupling mixes them, which can shrink the spread between polarisations.", "Spin–orbit coupling, which is left out, narrows the least direct gap by 0.22 eV, and may move the onsets by as much."]}, "run_times": {"this_property": ["HSE06 single point with band energies (8 atoms, 75 k-points, bands at 1 k-point): 42 s on 16 vCPUs (AMD EPYC).", "HSE06 single point (8 atoms, 75 k-points): 86 s on 16 vCPUs (Intel Xeon).", "r²SCAN+rVV10 single point with independent-particle optics, 2 runs (8 atoms, 128 k-points): 31 s (1 k-point for the optics, 11 empty bands) and 2.3 min (43 empty bands) on 4 vCPUs (AMD EPYC).", "Together these used 45 vCPU-minutes."]}}